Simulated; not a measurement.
{"formula": "BaCu2H4", "space_group": "Cc", "property": "Bader charges", "method": {"name": "r²SCAN, with Bader's analysis of the density", "program": "our DFT code", "known_error": "In our tests on over 100 crystals, our DFT code's and VASP's mean charges of an element differed by 0.01 e in the median, and by about 0.3 e at most, in perchlorates, where our DFT code's match a calculation with all the electrons."}, "notes": ["Sites are numbered by element in the order of the structure's list, and are given only where an element's atoms differ by 0.05 e or more.", "A Bader charge is not an oxidation state: in a salt it's usually smaller, and in an alloy it also counts how the atoms share the space.", "Our own script averages the atoms' charges, and gives any maximum of the density on a bond between two like atoms of a non-metal or metalloid to those atoms.", "The remaining notes are on the crystal's structure and ground state.", "The gap in r²SCAN is typically 20 to 30% too narrow, by our tests."], "values": {"mean_charges_e": {"Ba": 1.4, "Cu": 0.24, "H": -0.47}, "charges_of_unlike_sites_e": {"Cu1": 0.27, "Cu2": 0.21}, "mean_basin_volumes_Å3": {"Ba": 27.0, "Cu": 14.7, "H": 8.1}}, "structure": {"cell": {"a": 6.752, "b": 12.732, "c": 5.157, "beta": 126.46}, "sites": [["Ba", "4a", 0, 0.1375, 0], ["Cu", "4a", 0.0218, 0.4925, 0.0821], ["Cu", "4a", 0.3925, 0.169, 0.7926], ["H", "4a", 0.1378, 0.2502, 0.581], ["H", "4a", 0.2195, 0.4858, 0.9825], ["H", "4a", 0.2686, 0.0628, 0.8402], ["H", "4a", 0.4715, 0.1449, 0.548]], "relaxed_in": "r²SCAN", "starting_structure": "a calculated one from the Alexandria database"}, "ground_state": {"method": "r²SCAN", "program": "our DFT code", "energy_above_hull_meV_per_atom": 48, "magnetic_order": "none"}, "run_times": {"this_property": ["Our DFT code, r²SCAN single point with Bader charges (14 atoms, 224 k-points): 58 s on 4 vCPUs (Intel Xeon)."]}}